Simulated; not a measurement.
{"formula": "La4Ag3", "space_group": "I4/mmm", "property": "optical response and colour of a metal", "method": {"name": "r²SCAN", "program": "dft", "known_error": "In our tests on 21 metals, its reflectance near 633 nm missed the measured one by 4 percentage points in the median, but by 19 to 28 in copper, TiN and AuAl₂, and in an earlier test by 38 in VN."}, "notes": ["The spectrum is that of independent particles, without local fields or spin–orbit coupling. The free electrons' damping isn't calculated, but taken as 0.1 eV. The transitions between bands are smeared by 0.1 eV, and their lifetimes, which would smooth peaks and dips, are left out.", "A reflectance is a flat surface's at normal incidence, and the colour is that of its mirror reflection in daylight. They and ε are means over polarisations. The film is free-standing and has that mean ε, and the sunlight is AM1.5G. The sphere is far smaller than the wavelength, and a value for a range is a mean over photon energy.", "r²SCAN puts the filled d bands of Ag too high, so any transitions from them begin too low, in a true metal by some tenths of an eV. These are the figures of the magnetic order that is given, and can change much with that order. The plasma energy and colour can be far off if the moments are false. r²SCAN misplaces the f levels of La, so the transitions from or to them are unreliable.", "The lowest plasmon is taken as the first energy at which ε₁ rises through zero with an ε₂ under 2, or under 5 if that zero is sharp. The strongest peak of energy loss can lie far higher. Over 8 eV ε₁ often grazes zero, so the plasmon can be many eV wide, and another zero could have counted. Its energy hasn't been tested against measurement.", "The remaining notes are on the crystal's structure and ground state.", "r²SCAN can give a metal moments that are too large, or that the real one lacks, and can choose the wrong order."], "structure": {"cell": {"a": 3.853, "c": 27.975}, "sites": [["La", "4e", 0, 0, 0.1624], ["La", "4e", 0, 0, 0.4333], ["Ag", "2a", 0, 0, 0], ["Ag", "4e", 0, 0, 0.2754]], "relaxed_in": "r²SCAN", "starting_structure": "a calculated one from the Alexandria database"}, "values": {"unscreened_plasma_energy_of_free_electrons_eV": 3.33, "least_unscreened_plasma_energy_over_polarisations_eV": 2.67, "polarisation_of_plasmon_and_onset": "across c", "lowest_plasmon_eV": 10.36, "interband_onset_eV": null, "reflectance_percent": {"450 nm": 53, "550 nm": 59, "633 nm": 61, "650 nm": 60}, "permittivity_at_633_nm": {"ε1": -6.6, "ε2": 19}, "interband_ε2": {"0.5 eV": 48, "0.75 eV": 41, "1 eV": 32, "1.25 eV": 32, "1.5 eV": 26, "2 eV": 18, "3 eV": 9.3, "5 eV": 4.2}, "plasmonic_quality_−ε1/ε2_at_633_nm": 0.34, "colour_CIELAB": {"L*": 81, "a*": 0, "b*": 6, "C*": 6}, "sunlight_absorbed_by_an_opaque_piece_percent": 40, "daylight_through_a_10_nm_film_percent": 28, "width_of_hyperbolic_range_eV": 0.0, "absorption_of_a_small_sphere_in_water_um2_per_um3": {"400 to 700 nm": 22, "700 to 1350 nm": 5.2}, "mean_interband_ε2_from_800_to_2500_nm": 35}, "ground_state": {"method": "r²SCAN", "program": "dft", "energy_above_hull_meV_per_atom": 62, "magnetic_order": "ferromagnetic"}, "notes_on_the_results": {"notes": ["The free electrons' plasma energy is 3.33 eV (3.6 across c and 2.7 along c). The plasmon is given for light polarised across c, where the crystal conducts best. With the transitions between bands, the lowest plasmon lies at 10.36 eV, where that polarisation's ε₁ rises through zero and ε₂, with the free electrons' part, is 0.72.", "For light polarised across c, the ε₂ of the transitions between bands is already over 1 at 0.3 eV, the lowest energy that is looked at, so no onset is given. A clear window, in which it stays under 1 just above the plasmon, is looked for only where the plasmon lies under 5 eV.", "At 633 nm, depending on the polarisation, it reflects 59% across c and 64% along c, a contrast of 5 points.", "The absorption of a small sphere of it in water has no strong, clear peak between 0.5 and 5 eV, but rises to 96 μm² per μm³ by 5 eV. The sphere's plasmon needs ε₁ near −3.5 and a small ε₂.", "From 0.98 eV to 1.24 eV, ε₁ is negative for one polarisation and positive for another. But to count as hyperbolic it has to be larger in size than ε₂ in both, and no such range is 0.05 eV wide. Within that stretch it comes nearest at 1.07 eV, where ε is −1.6 + 31i across c and 1.9 + 35i along c."]}, "run_times": {"this_property": ["r²SCAN single point with independent-particle optics (7 atoms, 484 k-points, 242-point k-mesh for the optics, 159 bands, k·p interpolation between the k-points, spin-polarised): 3.9 min on 4 vCPUs (Intel Xeon)."]}}